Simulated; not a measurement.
{"formula": "Ca2Pd4Sn3Bi", "space_group": "P-4m2", "property": "plasma frequency and Fermi velocity", "method": {"name": "r²SCAN", "program": "The DFT code and BoltzTraP2 26.3.1", "known_error": "In our tests on 28 metals, its plasma frequencies missed the measured ones by 13% in the median and were mostly too high, most of all in the magnets Fe and FeSn, at 1.7 and 2.6 times the measured."}, "notes": ["BoltzTraP2 interpolated the bands from 1470 irreducible k-points. The sums over the Fermi surface are at 300 K, without spin–orbit coupling. The plasma frequency is Drude's, unscreened. All electrons are taken to have one mean free path λ, which isn't calculated. Correlations that make electrons heavier are left out."], "structure": {"cell": {"a": 4.609, "c": 10.861}, "sites": [["Ca", "2g", 0, 0.5, 0.2365], ["Pd", "1a", 0, 0, 0], ["Pd", "1b", 0.5, 0.5, 0], ["Pd", "2g", 0, 0.5, 0.6413], ["Sn", "1c", 0.5, 0.5, 0.5], ["Sn", "2g", 0, 0.5, 0.8797], ["Bi", "1d", 0, 0, 0.5]], "relaxed_in": "r²SCAN", "starting_structure": "a calculated one from the Alexandria database"}, "values": {"plasma_frequency_eV": 4.77, "rms_fermi_velocity_1e5_m_per_s": 6.79, "resistivity_times_mean_free_path_1e-16_ohm_m2": 15.2, "lowest_plasma_frequency_eV": 2.9, "highest_plasma_frequency_eV": 5.48, "resistivity_times_mean_free_path_along_best_axis_1e-16_ohm_m2": 11.5, "resistivity_times_mean_free_path_along_worst_axis_1e-16_ohm_m2": 42.8}, "ground_state": {"method": "r²SCAN", "program": "dft", "energy_above_hull_meV_per_atom": 66, "magnetic_order": "none"}, "notes_on_the_results": {"notes": ["The plasma frequency is 5.48 eV in the ab plane and 2.90 along c, with a root mean square of 4.77. On their own k-mesh, these sums have 0.44 states per eV and atom at the Fermi level.", "The resistivity times λ is 11.5 × 10⁻¹⁶ Ω m² in the ab plane and 42.8 along c, with a harmonic mean of 15.2."]}, "run_times": {"this_property": ["r²SCAN single point with band energies (10 atoms, 196 k-points, bands at 40 k-points): 30 s on 4 vCPUs (AMD EPYC).", "r²SCAN single point with band energies, 9 runs (10 atoms, 196 k-points): from 15 s (bands at 228 k-points) to 38 s (bands at 320 k-points) on 16 vCPUs (AMD EPYC), summing to 4.1 min.", "BoltzTraP2, band interpolation and Boltzmann transport, 5 runs (10 atoms, 7 bands): from 5 s (40 irreducible k-points) to 17 s (1,470 irreducible k-points) on 4 vCPUs (Intel Xeon), summing to 42 s.", "Together these used 70 vCPU-minutes."]}}